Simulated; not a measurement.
{"material": "amorphous Fe₄₉Co₂₇B₂₄", "nominal_atomic_percent": {"B": 24.0, "Co": 27.0, "Fe": 49.0}, "how_its_cells_were_made": "The learned potential PET-OMat-S 1.0 cooled 4 melts of about 100 atoms (starting temperature 2500 to 2700 K) at 69 to 76 K/ps, with its pressure corrected to DFT's, to 45% of their starting temperature, and then to 300 K in a few ps. VASP, in r²SCAN at one k-point, with collinear spin from a ferromagnetic start, then relaxed each glass's atoms and volume at 0 K. So fast a quench leaves more disorder than a real glass has, and the composition may really crystallise or unmix.", "cell": "Number 2 of 4. One cell's values scatter about the glass's.", "atoms_in_the_cell": {"B": 24, "Co": 28, "Fe": 50}, "structure": {"method": "A learned potential's quench, relaxed in r²SCAN by VASP.", "cubic_cell_side_angstrom": 10.083, "positions_angstrom": {"B": [[7.28, 5.14, 6.24], [5.66, 2.61, 3.97], [8.93, 2.22, 9.49], [5.7, 6.01, 9.07], [1.81, 2.67, 9.51], [2.09, 1.32, 7.24], [3.42, 3.16, 2.22], [8.5, 7.19, 1.51], [5.08, 7.03, 2.51], [6.81, 6.48, 4.97], [4.68, 3.55, 6.13], [0.18, 5.21, 3.73], [0.71, 5.09, 0.82], [6.6, 9.89, 0.66], [1.39, 8.1, 6.48], [2.74, 10.05, 2.38], [0.16, 8.85, 9.42], [1.23, 4.12, 6.91], [3.32, 9.27, 8.92], [7.3, 4.62, 2.59], [7.81, 10.05, 5.81], [0.45, 0.88, 6.65], [0.45, 0.84, 4.65], [6.44, 7.57, 8.89]], "Co": [[0.5, 1.01, 2.32], [4.79, 5.76, 0.95], [6.57, 1.24, 2.06], [1.19, 9.12, 3.5], [7.67, 2.84, 3.46], [3.08, 1.22, 9.12], [8.87, 1.73, 5.76], [8.35, 6.9, 6.11], [3.88, 5.49, 5.87], [2.46, 6.14, 0.64], [0.34, 6.62, 5.29], [1.4, 9.59, 7.98], [2.47, 1.68, 1.24], [8.8, 0.3, 3.68], [6.62, 0.97, 7.03], [9.93, 6.78, 0.09], [3.27, 3.81, 0.27], [0.53, 0.86, 9.84], [5.1, 2.35, 8.01], [6.52, 0.84, 4.48], [1.62, 4.13, 2.46], [5.9, 4.03, 9.63], [3.48, 8.0, 6.89], [7.0, 1.39, 9.47], [7.32, 8.46, 4.64], [1.99, 10.01, 5.68], [5.73, 4.62, 7.36], [9.19, 5.16, 2.05]], "Fe": [[4.9, 7.22, 4.53], [10.01, 2.96, 3.75], [7.71, 5.96, 8.24], [4.42, 1.38, 2.85], [2.01, 9.18, 0.54], [1.16, 6.69, 2.49], [1.36, 4.72, 8.92], [1.77, 4.72, 4.91], [8.88, 0.43, 8.02], [3.32, 7.94, 2.22], [5.46, 3.76, 2.17], [6.78, 3.02, 5.78], [3.01, 3.3, 7.45], [5.72, 6.95, 6.93], [7.68, 3.23, 0.93], [4.25, 7.58, 9.5], [0.29, 2.57, 8.01], [2.25, 1.66, 3.71], [5.61, 9.11, 3.0], [5.83, 4.76, 4.47], [9.69, 9.15, 5.8], [6.04, 7.88, 0.86], [9.94, 8.84, 1.5], [9.15, 4.51, 9.47], [9.36, 4.61, 6.69], [7.49, 8.63, 7.38], [3.72, 3.49, 4.26], [1.93, 7.45, 8.84], [1.33, 2.49, 5.72], [5.53, 9.25, 5.9], [0.26, 2.99, 0.8], [9.83, 7.46, 7.79], [7.29, 5.78, 0.55], [4.94, 2.06, 0.4], [1.88, 6.04, 6.95], [4.36, 9.83, 0.88], [8.16, 8.55, 9.77], [2.49, 7.34, 4.74], [7.79, 3.11, 7.94], [8.37, 5.0, 4.44], [3.92, 0.24, 7.24], [3.68, 9.54, 4.24], [5.62, 9.55, 8.83], [3.74, 5.43, 8.54], [4.37, 1.58, 5.48], [8.63, 0.9, 1.05], [6.96, 6.59, 2.9], [3.57, 5.55, 3.06], [9.2, 7.52, 3.59], [7.72, 8.99, 2.21]]}}, "density": {"method": "The volume that VASP's r²SCAN gave after the learned potential's quench.", "known_error": "Against 31 measured amorphous metals it was 3% high on average, and its root-mean-square error in a change was 9%.", "g_per_cm3": 7.62}}